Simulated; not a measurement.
{"material": "amorphous Al₀.₅Si₀.₅O₀.₃₉N₀.₉₁ on GaN", "family": "amorphous insulators on GaN and silicon carbide", "design": {"channel": "GaN", "host": "Si", "guest": "Al", "share": 0.5, "nitrogen": 0.7}, "what": "one cell of amorphous Al₀.₅Si₀.₅O₀.₃₉N₀.₉₁", "formula": "Al29N53O22Si29", "method": "Quenched from the melt with the learned potential PET-MAD, which also gave the vibrations, and relaxed with its cell in r²SCAN (our DFT code). The gap with vibrations is from one snapshot, so its difference from the gap at rest is noisy. A gap is at Γ. It passes over one filled level for every 20 anions, and up to as many empty ones that are spread over fewer than ten atoms. The optical permittivity is from r²SCAN in VASP.", "check_against_measurements": {"summary": "Barriers for holes were compared with 18 photoemission values from three groups, mostly of simple oxides on GaN. A change of insulator within one group's values was 0.63 eV off, against 1.03 eV for predicting no change, but among the metal oxides alone it was hardly better than predicting no change. Barriers for electrons failed the same check (1.6 eV off, no better than no change), and oxynitrides, the interface's own dipole and the other properties are unchecked.", "properties": {"barrier for holes": {"bar": "missed, with an error in a change of 0.63 eV, where 0.5 was allowed and predicting no change gives 1.03", "least_change_taken_as_resolved": "0.65 eV"}}, "failed": {"barrier for electrons": "an error in a change of 1.63 eV, against a bar of 0.50 and 1.60 for predicting no change"}}, "known_limit": "Against 12 measured cases on GaN and SiC, ten of this method's conduction edges were within about 0.8 eV, as often high as low. MgO's was about 3 eV too low, and that of an oxide of Al and Ti 1.5 eV too high. So a change in the barrier for electrons between insulators was no better than predicting none.", "caveats": ["By our own rule, a cell is partly crystallised if its cations' strongest Bragg peak is over half a perfect crystal's. Glassy ones have 0.15 to 0.4 of it, and some lie between.", "The hybrid's gaps of these glasses can miss those of real films by about 2 eV either way. Silica's is 9.9 eV against a measured 8.9 (Afanas'ev and Stesmans, 2000), and MgO's barriers on GaN are 2.3 eV for holes and 0.1 for electrons, against a measured 1.2 and 2.8 (Supardan and colleagues, 2019)."], "quench_ps": 14.1, "partly_crystallised": false, "density_g_cm3": 2.803, "optical_permittivity_zz": 3.526, "gap_ev": {"r2scan": 3.426, "hse06": 4.282, "dielectric_dependent_pbe0": 5.308, "dielectric_dependent_pbe0_with_vibrations": 5.101}, "cations": {"Al": {"anions_around": 4.138, "median_bond_angstrom": 1.876}, "Si": {"anions_around": 4.0, "median_bond_angstrom": 1.713}}, "largest_force_left_ev_angstrom": 0.026, "structure_from_learned_potential": {"lattice_angstrom": [[11.697, 0.0, 0.0], [0.0, 11.697, 0.0], [0.0, 0.0, 11.697]], "sites_fractional": [["Si", 0.2834, 0.9779, 0.1308], ["Al", 0.7386, 0.0943, 0.7058], ["N", 0.827, 0.8085, 0.9694], ["N", 0.2835, 0.8448, 0.4902], ["O", 0.6947, 0.2521, 0.5148], ["N", 0.0937, 0.7536, 0.3843], ["Si", 0.2004, 0.2898, 0.4806], ["Si", 0.1818, 0.4667, 0.8755], ["Al", 0.3392, 0.3196, 0.7969], ["N", 0.754, 0.2457, 0.7722], ["O", 0.3759, 0.4435, 0.6943], ["Al", 0.9712, 0.0502, 0.6179], ["O", 0.9006, 0.3826, 0.1276], ["Si", 0.4244, 0.7833, 0.2227], ["O", 0.779, 0.9955, 0.1339], ["N", 0.1655, 0.59, 0.8053], ["Al", 0.9416, 0.3851, 0.9758], ["N", 0.5624, 0.4606, 0.5475], ["Al", 0.7052, 0.3988, 0.5308], ["N", 0.2038, 0.6382, 0.0325], ["N", 0.4231, 0.9414, 0.8663], ["N", 0.1496, 0.8295, 0.886], ["N", 0.1561, 0.9047, 0.159], ["Al", 0.0226, 0.1319, 0.3747], ["N", 0.6912, 0.5222, 0.2133], ["O", 0.8361, 0.6373, 0.7978], ["N", 0.4751, 0.4975, 0.3128], ["Si", 0.7031, 0.0878, 0.2259], ["Al", 0.8984, 0.9175, 0.8836], ["N", 0.3885, 0.8812, 0.1217], ["O", 0.672, 0.6435, 0.9705], ["Si", 0.3113, 0.0318, 0.8685], ["Al", 0.66, 0.3529, 0.8573], ["N", 0.5213, 0.6932, 0.157], ["N", 0.2583, 0.4714, 0.1919], ["Al", 0.3916, 0.7672, 0.5898], ["Si", 0.834, 0.798, 0.2888], ["Al", 0.975, 0.1061, 0.8654], ["Si", 0.4316, 0.8105, 0.7959], ["N", 0.209, 0.6074, 0.5599], ["O", 0.7951, 0.4549, 0.4157], ["O", 0.8974, 0.416, 0.8249], ["Si", 0.5306, 0.9719, 0.6202], ["Al", 0.1193, 0.8685, 0.5061], ["O", 0.5872, 0.0711, 0.7146], ["Si", 0.188, 0.6783, 0.687], ["Al", 0.4754, 0.8759, 0.9977], ["Al", 0.1144, 0.281, 0.6728], ["N", 0.9839, 0.2066, 0.7203], ["Si", 0.8067, 0.5107, 0.7471], ["N", 0.6399, 0.1738, 0.9466], ["Si", 0.8777, 0.3089, 0.725], ["Si", 0.5468, 0.5491, 0.1915], ["Al", 0.1393, 0.495, 0.4884], ["O", 0.1795, 0.3553, 0.7855], ["Al", 0.2433, 0.7042, 0.8996], ["N", 0.7487, 0.073, 0.3638], ["N", 0.5069, 0.5128, 0.0533], ["O", 0.7327, 0.7945, 0.1935], ["O", 0.6461, 0.625, 0.4079], ["N", 0.3637, 0.1559, 0.802], ["N", 0.3006, 0.3995, 0.9502], ["N", 0.4177, 0.6379, 0.4973], ["Si", 0.7779, 0.1644, 0.9044], ["N", 0.8137, 0.0584, 0.5709], ["Si", 0.7512, 0.5651, 0.3374], ["Si", 0.3479, 0.425, 0.3042], ["Al", 0.1245, 0.9291, 0.0012], ["Al", 0.5312, 0.4453, 0.7031], ["N", 0.1599, 0.2167, 0.3646], ["N", 0.4195, 0.035, 0.5513], ["Si", 0.7367, 0.8677, 0.0742], ["Al", 0.3424, 0.5139, 0.5644], ["N", 0.6694, 0.4811, 0.7696], ["O", 0.7979, 0.8531, 0.4125], ["N", 0.0916, 0.4379, 0.9956], ["O", 0.627, 0.9445, 0.5245], ["N", 0.0511, 0.012, 0.4892], ["Si", 0.5278, 0.559, 0.444], ["Si", 0.2288, 0.6189, 0.172], ["N", 0.3201, 0.7347, 0.7327], ["N", 0.4559, 0.7299, 0.9196], ["N", 0.0015, 0.9751, 0.7596], ["Si", 0.0836, 0.8098, 0.239], ["Al", 0.7842, 0.4798, 0.0998], ["Al", 0.3819, 0.9466, 0.4246], ["Si", 0.638, 0.2569, 0.0687], ["N", 0.3054, 0.6993, 0.2646], ["N", 0.1061, 0.7956, 0.6518], ["N", 0.5054, 0.8392, 0.6732], ["O", 0.7015, 0.3781, 0.0061], ["Si", 0.1211, 0.8916, 0.7592], ["O", 0.4621, 0.858, 0.3358], ["O", 0.3629, 0.2836, 0.2805], ["Al", 0.4526, 0.3851, 0.9916], ["N", 0.8998, 0.2232, 0.9673], ["Si", 0.2406, 0.2043, 0.2494], ["N", 0.8099, 0.0414, 0.8377], ["N", 0.9753, 0.1278, 0.2231], ["Si", 0.0067, 0.6392, 0.3349], ["Si", 0.8058, 0.6682, 0.9366], ["N", 0.7343, 0.2167, 0.1687], ["N", 0.2404, 0.2215, 0.6012], ["N", 0.5052, 0.3315, 0.832], ["O", 0.618, 0.8966, 0.0184], ["Si", 0.2135, 0.3886, 0.0742], ["N", 0.2463, 0.0342, 0.9965], ["Al", 0.3152, 0.0983, 0.6494], ["O", 0.0203, 0.516, 0.4005], ["Si", 0.5355, 0.6494, 0.0108], ["Al", 0.8916, 0.2307, 0.1437], ["N", 0.8871, 0.5695, 0.0117], ["N", 0.9861, 0.9974, 0.99], ["Al", 0.2657, 0.7071, 0.418], ["Si", 0.7473, 0.9686, 0.4652], ["O", 0.5658, 0.0744, 0.2234], ["N", 0.8455, 0.42, 0.625], ["N", 0.319, 0.0831, 0.2277], ["N", 0.8637, 0.6579, 0.3244], ["N", 0.0831, 0.3663, 0.546], ["O", 0.1969, 0.2619, 0.1287], ["O", 0.2307, 0.9967, 0.746], ["N", 0.279, 0.4196, 0.4394], ["N", 0.9485, 0.8599, 0.2274], ["Al", 0.454, 0.1691, 0.1995], ["Al", 0.9344, 0.3889, 0.4784], ["N", 0.0753, 0.6477, 0.202], ["Al", 0.0447, 0.5928, 0.0495], ["Al", 0.9499, 0.9981, 0.1468], ["Al", 0.5212, 0.1616, 0.8331], ["N", 0.4973, 0.2738, 0.0934], ["Si", 0.7948, 0.1732, 0.4624], ["N", 0.9168, 0.2394, 0.4383]]}, "structure_after_r2scan": {"lattice_angstrom": [[11.925, -0.002, -0.08], [-0.002, 11.703, 0.037], [-0.08, 0.037, 11.427]], "sites_fractional": [["Si", 0.2861, 0.9727, 0.1344], ["Al", 0.7354, 0.0933, 0.7056], ["N", 0.8226, 0.8112, 0.9654], ["N", 0.2805, 0.8495, 0.4854], ["O", 0.6984, 0.2507, 0.5135], ["N", 0.0909, 0.7557, 0.3836], ["Si", 0.2015, 0.2912, 0.4819], ["Si", 0.1836, 0.4685, 0.8752], ["Al", 0.3381, 0.3193, 0.7905], ["N", 0.7558, 0.2445, 0.7702], ["O", 0.3775, 0.4461, 0.6933], ["Al", 0.9698, 0.0516, 0.6174], ["O", 0.8977, 0.3843, 0.1301], ["Si", 0.4254, 0.7782, 0.2256], ["O", 0.7782, 0.9983, 0.1311], ["N", 0.1621, 0.5903, 0.7992], ["Al", 0.9442, 0.3809, 0.9795], ["N", 0.5672, 0.4551, 0.5467], ["Al", 0.7077, 0.397, 0.5314], ["N", 0.2027, 0.631, 0.0278], ["N", 0.418, 0.9394, 0.8673], ["N", 0.1454, 0.8322, 0.8898], ["N", 0.1599, 0.9031, 0.1638], ["Al", 0.023, 0.1354, 0.3751], ["N", 0.691, 0.5213, 0.2126], ["O", 0.8321, 0.6366, 0.7947], ["N", 0.4757, 0.4945, 0.3135], ["Si", 0.7014, 0.0874, 0.2241], ["Al", 0.8994, 0.9181, 0.8823], ["N", 0.3884, 0.8766, 0.1219], ["O", 0.6782, 0.6394, 0.9766], ["Si", 0.3114, 0.0319, 0.8704], ["Al", 0.6591, 0.3481, 0.8557], ["N", 0.5228, 0.6916, 0.1598], ["N", 0.2586, 0.4685, 0.1929], ["Al", 0.3914, 0.7694, 0.5834], ["Si", 0.8349, 0.7994, 0.2892], ["Al", 0.9726, 0.1074, 0.8683], ["Si", 0.43, 0.8105, 0.7951], ["N", 0.2098, 0.6108, 0.5518], ["O", 0.7973, 0.4557, 0.4159], ["O", 0.8949, 0.4145, 0.8302], ["Si", 0.528, 0.9746, 0.6159], ["Al", 0.1198, 0.8739, 0.5044], ["O", 0.5858, 0.072, 0.7141], ["Si", 0.1883, 0.6809, 0.6812], ["Al", 0.4781, 0.8732, 0.999], ["Al", 0.1132, 0.2793, 0.6751], ["N", 0.9839, 0.2076, 0.7239], ["Si", 0.8043, 0.5082, 0.7482], ["N", 0.6412, 0.1775, 0.945], ["Si", 0.8779, 0.3079, 0.7272], ["Si", 0.5482, 0.5466, 0.1923], ["Al", 0.1403, 0.494, 0.4855], ["O", 0.1806, 0.3571, 0.7844], ["Al", 0.2334, 0.7055, 0.8955], ["N", 0.7499, 0.0717, 0.3628], ["N", 0.5088, 0.5126, 0.05], ["O", 0.7329, 0.7981, 0.1936], ["O", 0.6469, 0.6239, 0.4096], ["N", 0.365, 0.1554, 0.8038], ["N", 0.3012, 0.3986, 0.95], ["N", 0.4238, 0.6366, 0.5025], ["Si", 0.7777, 0.1641, 0.9059], ["N", 0.8148, 0.0574, 0.5725], ["Si", 0.751, 0.5663, 0.3382], ["Si", 0.3501, 0.4233, 0.3058], ["Al", 0.124, 0.9346, 0.0048], ["Al", 0.5315, 0.4441, 0.7019], ["N", 0.1612, 0.2162, 0.3645], ["N", 0.4185, 0.039, 0.5454], ["Si", 0.7353, 0.8705, 0.0708], ["Al", 0.341, 0.5188, 0.5631], ["N", 0.6701, 0.4774, 0.768], ["O", 0.7994, 0.8533, 0.4159], ["N", 0.0929, 0.4333, 0.9958], ["O", 0.6279, 0.947, 0.5251], ["N", 0.0514, 0.0156, 0.4894], ["Si", 0.5303, 0.5574, 0.447], ["Si", 0.2284, 0.6158, 0.1713], ["N", 0.3178, 0.7351, 0.7335], ["N", 0.4683, 0.7313, 0.9165], ["N", 0.9997, 0.9755, 0.7598], ["Si", 0.0803, 0.8103, 0.2367], ["Al", 0.7831, 0.4834, 0.096], ["Al", 0.3764, 0.9532, 0.4143], ["Si", 0.637, 0.2596, 0.0705], ["N", 0.3059, 0.6953, 0.2643], ["N", 0.1072, 0.7985, 0.6498], ["N", 0.5, 0.8428, 0.6701], ["O", 0.6995, 0.379, 0.0068], ["Si", 0.1183, 0.8944, 0.7596], ["O", 0.4598, 0.8543, 0.3408], ["O", 0.3654, 0.2802, 0.2845], ["Al", 0.4527, 0.3851, 0.9898], ["N", 0.8976, 0.2218, 0.9711], ["Si", 0.2462, 0.1996, 0.2534], ["N", 0.8101, 0.0416, 0.8396], ["N", 0.9728, 0.1298, 0.223], ["Si", 0.0047, 0.6403, 0.3336], ["Si", 0.8069, 0.6696, 0.9365], ["N", 0.7323, 0.2182, 0.172], ["N", 0.2408, 0.2232, 0.6063], ["N", 0.5045, 0.3306, 0.8296], ["O", 0.617, 0.9018, 0.0185], ["Si", 0.2158, 0.3841, 0.0743], ["N", 0.2472, 0.0344, 0.0005], ["Al", 0.3156, 0.0972, 0.6477], ["O", 0.0196, 0.5172, 0.4002], ["Si", 0.5414, 0.6487, 0.01], ["Al", 0.8862, 0.2326, 0.1477], ["N", 0.8903, 0.5731, 0.013], ["N", 0.9866, 0.9978, 0.992], ["Al", 0.2543, 0.7123, 0.4136], ["Si", 0.7469, 0.9685, 0.4671], ["O", 0.5669, 0.0722, 0.2219], ["N", 0.8476, 0.4195, 0.6262], ["N", 0.3244, 0.0757, 0.2394], ["N", 0.8637, 0.6588, 0.3244], ["N", 0.0843, 0.3657, 0.5444], ["O", 0.2056, 0.2553, 0.1272], ["O", 0.2274, 0.999, 0.7468], ["N", 0.2791, 0.4194, 0.4408], ["N", 0.9474, 0.8604, 0.2247], ["Al", 0.4565, 0.1677, 0.2035], ["Al", 0.935, 0.3901, 0.4789], ["N", 0.0757, 0.6475, 0.1999], ["Al", 0.0453, 0.5895, 0.0466], ["Al", 0.9438, 0.0011, 0.1473], ["Al", 0.5202, 0.162, 0.8332], ["N", 0.4982, 0.2727, 0.0945], ["Si", 0.7969, 0.1728, 0.4613], ["N", 0.9173, 0.2395, 0.4406]]}, "run_times": ["r²SCAN and HSE06 on the channel's crystal in our DFT code (4 atoms): 11 s on 16 vCPUs (Intel Xeon).", "melt, quench and vibrations of the glass with PET-MAD, 6 runs (133 atoms): 2,702 to 4,675 s each on 4 vCPUs (AMD EPYC).", "r²SCAN relaxation of the glass in our DFT code, 6 runs (133 atoms): 99 to 335 s each on 16 vCPUs (AMD EPYC, Intel Xeon).", "levels of the glass in our DFT code, once with HSE06 and twice with dielectric-dependent PBE0, 6 runs (133 atoms): 157 to 650 s each on 16 vCPUs (AMD EPYC, Intel Xeon).", "melt and quench of the insulator on the channel with PET-MAD, 10 runs (317 atoms): 841 to 2,036 s each on 16 vCPUs (AMD EPYC).", "r²SCAN relaxation of the stack in our DFT code, 10 runs (407 atoms): 365 to 685 s each on 16 vCPUs (AMD EPYC, Intel Xeon)."]}